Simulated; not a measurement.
{"property": "migration barrier of a dopant or an impurity", "host": "ZnTe", "host_structure": "zinc-blende", "guest": "Ti", "defect": "interstitial Ti", "charge": 2, "unpaired_electrons": 2, "choice_of_charge": "A rough first look in r²SCAN tried the charges +4, +3, +2, +1 and 0, and set aside 0, for which it had no lowest form that held its carriers. This one was taken as the lowest of the rest over part of the gap. It needn't be the stable one at a given Fermi level.", "definition": "The highest point of the lowest path that was found on which the guest can travel without end in at least one direction, counted from the defect's lowest form (a form is a relaxed local minimum), at a fixed charge and spin. As for diffusion in equilibrium, the path needn't pass through that form, though a guest that starts there has to get out of it first. The guest may take a host atom's site while that atom stays beside it (within 3.3 Å for the lowest form, unless the path has a lower one, and about 4.7 Å on the way, or 0.3 Å more in the larger cell). It leaves out the energy to form the defect, and any trapping at others.", "method": "Plane-wave PAW DFT in our DFT code, on the host's r²SCAN lattice, with the supercell fixed and all atoms free. Forms were relaxed from many starts and joined by climbing-image elastic bands, in r²SCAN at 420 eV, in 64 sites with 2×2×2 k-points. The search then went on from its low forms and hops in 128 sites with one mean-value k-point. In all it took 62 relaxations and 32 bands in r²SCAN. r²SCAN's barrier is from single points on the deciding structures, at 520 eV with 2×2×2 k-points. HSE06's adds to each of those the change from r²SCAN to HSE06 in the 64-site cell, where both relaxed the forms and the bands. HSE06 had no search of its own. The number of unpaired electrons was held, and a path on which it changes could be lower. A charged cell has a uniform background, and no correction, which would nearly cancel in a barrier. There is no zero-point, thermal, spin–orbit or added dispersion term.", "known_errors": "Against measured barriers of interstitials, r²SCAN missed 13 in covalent semiconductors, mostly silicon, by 0.11 eV on average (at worst 0.75 too low); 5 of H, Li and He in TiO₂, SnO₂ and In₂O₃ by 0.42 eV on average (at worst 1.15 too low); and 10 loosely measured ones, most in nitrides, by 0.43 eV on average (at worst 1.15 too low). HSE06 did about as well. None was of a halogen or in HfO₂, ZrO₂ or Al₂O₃, and a measured barrier can include trapping or be along a harder direction. The search can miss a lower form or path. A second one, with other random starts and twice the effort, moved 3 of 97 barriers by over 0.1 eV. VASP, on the same structures, came within 0.02 eV of 18 r²SCAN barriers of closed-shell defects in hosts with a gap, on average, and 0.11 at worst.", "migration_barrier_eV": {"r2SCAN": 1.28, "HSE06": null}, "r2SCAN_barrier_is_for_travel": "in all three dimensions", "why_null": {"HSE06": "Its elastic band in the smaller cell didn't converge to a saddle."}, "directions": {"about": "These are r²SCAN's as relaxed, and those by extent count from form A. Directions and planes are in the conventional cell, and stand for their equivalents, which together may span more dimensions than one path does. All but the lowest had a lighter search, and so are upper bounds.", "r2SCAN_barriers_by_extent_of_travel_eV": {"in all three dimensions": 1.29}}, "path": {"about": "Structures and energies here are r²SCAN's as relaxed, before the final single points, and energies count from form A. A letter stands for all of a form's copies by symmetry, and a hop may be taken either way. Up to five of the lowest forms are listed, with those on the path. Other atoms than those named may lie well off their sites.", "forms": {"A": {"r2SCAN_energy_eV": 0.0, "is": "Ti between the sites. Nearest to the guest are 4 Zn at 2.83 to 2.88 Å and 6 Te at 3.01 to 3.07 Å."}, "B": {"r2SCAN_energy_eV": 0.63, "is": "Ti between the sites. Nearest to the guest are 4 Te at 2.75 to 2.76 Å and 6 Zn at 3.15 to 3.17 Å."}, "C": {"r2SCAN_energy_eV": 0.84, "is": "Ti on a site of Zn, with a displaced Zn atom 2.9 Å from it. Nearest to the guest are 4 Te at 2.74 to 2.78 Å and 1 Zn at 2.90 Å."}, "D": {"r2SCAN_energy_eV": 1.11, "is": "Ti on a site of Zn, with a displaced Zn atom 2.8 Å from it. Nearest to the guest are 4 Te at 2.73 to 2.74 Å and 1 Zn at 2.80 Å."}}, "hops": [{"hop": 1, "between": ["B", "A"], "largest_moves": "Ti by 2.6 Å", "r2SCAN_energies_along_it_eV": [0.63, 0.72, 1.12, 1.29, 0.74, 0.13, 0.01], "is_the_highest": true, "its_moments_or_occupations_change_on_the_way": true}], "a_sequence_of_hops_that_repeats": [1, 1], "at_the_highest_saddle": "Nearest to the guest are 3 Te at 2.69 to 2.70 Å and 3 Zn at 2.80 to 2.81 Å."}, "r2SCAN_as_relaxed_by_sites_in_the_supercell_eV": {"64": 1.29, "128": 1.29, "64, for the larger cell's form and saddle": 1.29}, "structures": {"about": "The cells are the host's r²SCAN ones. The atoms are those within 4.5 Å of the guest, in Å from it, as r²SCAN relaxed them. The saddle needn't lie beside the lowest form.", "space_group": "F-43m (216)", "conventional_cell_ang": [[6.114, 0.0, 0.0], [0.0, 6.114, 0.0], [0.0, 0.0, 6.114]], "supercell_ang": [[0.0, 12.227, 12.227], [12.227, 0.0, 12.227], [12.227, 12.227, 0.0]], "lowest_form": ["Ti 0.00 0.00 0.00", "Zn 1.65 1.60 -1.65", "Zn 1.65 -1.65 1.60", "Zn -1.59 -1.66 -1.66", "Zn -1.66 1.67 1.66", "Te -3.01 0.00 0.00", "Te -0.01 0.01 3.01", "Te -0.01 3.01 0.00", "Te 3.06 -0.01 -0.01", "Te 0.00 -0.01 -3.07", "Te 0.00 -3.07 -0.01"], "highest_saddle": ["Ti 0.00 0.00 0.00", "Te -0.71 2.50 -0.70", "Te 2.51 -0.70 -0.68", "Te -0.72 -0.70 2.50", "Zn 0.96 0.91 -2.47", "Zn 0.92 -2.48 0.93", "Zn -2.47 0.94 0.94", "Zn -2.21 -2.20 -2.18", "Te -0.68 -0.68 -3.73", "Te -0.69 -3.77 -0.67", "Te -3.77 -0.67 -0.67", "Te 2.36 2.37 2.37", "Zn 0.89 3.98 0.89", "Zn 0.88 0.90 3.99", "Zn 4.00 0.89 0.92"]}, "warnings_in_any_run_including_those_set_aside": {"cutoff_below_recommended": "The cutoff of 420 eV is below the recommended 500 eV.", "changed_orbitals": "An atom's p, d or f electrons moved to other orbitals or atoms between two SCF runs.", "neb_electronic_states": "The barrier may be based on energies from two different electronic states.", "neb_end_point": "The first end point is at least 0.249 eV higher than another geometry on the same side of the energy maximum, so the barrier from this end point is underestimated.", "band_order_not_read": "Two electronic states cross at the path's highest point."}, "run_times": ["a first look at one charge, with several r²SCAN relaxations side by side, in our DFT code (65 atoms): 2,862 s on 16 vCPUs (AMD EPYC).", "a stretch of the search, which is many r²SCAN relaxations and elastic bands, in our DFT code, 7 runs (65 to 129 atoms): 4,662 to 7,013 s each on 32 vCPUs (AMD EPYC).", "r²SCAN single point, in our DFT code, 4 runs (65 atoms): 57 to 193 s each on 16 vCPUs (AMD EPYC).", "r²SCAN single point, at the higher cutoff and on the finer mesh, in our DFT code, 2 runs (129 atoms): 641 to 1,083 s each on 16 vCPUs (AMD EPYC).", "relaxations in r²SCAN and then in HSE06, in our DFT code (65 atoms): 655 s on 16 vCPUs (AMD EPYC).", "relaxations in r²SCAN and then in HSE06, in our DFT code (65 atoms): 1,004 s on 32 vCPUs (AMD EPYC).", "elastic bands in r²SCAN and then in HSE06, with their ends' relaxations, in our DFT code, 2 runs (65 atoms): 2,633 to 5,226 s each on 32 vCPUs (AMD EPYC, Intel Xeon).", "HSE06 single point, in our DFT code (65 atoms): 1,514 s on 16 vCPUs (AMD EPYC)."]}